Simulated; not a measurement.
{"formula": "BeSb2F12", "space_group": "P1", "property": "spin–orbit splittings at the band edges", "method": {"name": "r²SCAN with spin–orbit coupling", "program": "dft", "known_error": "In our tests on 11 semiconductors with no atom heavier than tellurium, r²SCAN's split-off energies were typically 5% under the measured ones (in Carrier and Wei, arXiv:cond-mat/0403409), while its gaps are usually too narrow, and its spin splittings have had only one test against measurement (Sakano et al., arXiv:1205.3005)."}, "notes": ["The bands, and so the gap, were made self-consistent with spin–orbit coupling, with no atom moved.", "Coordinates of k are in the reciprocal axes of the conventional cell.", "The remaining notes are on the crystal's structure and ground state.", "The gap of a halide in r²SCAN+rVV10 is typically 25 to 35% too narrow, by our tests."], "structure": {"cell": {"a": 4.866, "b": 4.816, "c": 8.459, "alpha": 74.2, "beta": 83.88, "gamma": 79.77}, "sites": [["Be", "1a", 0, 0, 0], ["Sb", "1a", 0.0367, 0.3483, 0.2819], ["Sb", "1a", 0.5714, 0.8674, 0.7545], ["F", "1a", 0.1362, 0.7248, 0.1306], ["F", "1a", 0.1566, 0.4326, 0.4611], ["F", "1a", 0.2109, 0.0624, 0.8441], ["F", "1a", 0.388, 0.1717, 0.2199], ["F", "1a", 0.4088, 0.8413, 0.5725], ["F", "1a", 0.4577, 0.5321, 0.896], ["F", "1a", 0.656, 0.2387, 0.6533], ["F", "1a", 0.6831, 0.5694, 0.2825], ["F", "1a", 0.7206, 0.9333, 0.9537], ["F", "1a", 0.9101, -0.0005, 0.3907], ["F", "1a", 0.9388, 0.273, 0.0709], ["F", "1a", 0.9299, 0.6699, 0.7257]], "relaxed_in": "r²SCAN+rVV10", "starting_structure": "a guess, made by putting other elements into another crystal's structure, and relaxing or resizing it with learned potentials"}, "values": {"r²SCAN_gap_without_the_coupling_eV": 5.47, "r²SCAN_gap_with_the_coupling_eV": 5.47, "valence_top_at": "near k = (−0.29, 0.37, 0.06)", "conduction_bottom_at": "Γ", "valence_spin_splitting_meV": 10, "conduction_spin_splitting_meV": 0, "conduction_spin_splitting_coefficient_α_eV_Å": "under 0.05"}, "ground_state": {"method": "r²SCAN+rVV10", "program": "dft", "energy_above_hull_meV_per_atom": 0, "magnetic_order": "none"}, "notes_on_the_results": {"notes": ["Without the coupling, neither edge is a threefold level that lies clear of the other bands, so no split-off energy is given.", "Spins at the valence edge: the band's two branches lie 9.5 meV apart. The edge is a valley away from the k-points at which time reversal makes them meet, so it has no linear coefficient.", "Spins at the conduction edge: the band's two branches lie within 1 meV of each other. Near Γ they have no splitting that is linear in k, or one with a coefficient under 0.05 eV Å. The fit gives about 0.007, which is too small to be resolved here."]}, "run_times": {"this_property": ["r²SCAN single point (15 atoms, 60 k-points): 23 s on 4 vCPUs (Intel Xeon).", "r²SCAN single point (15 atoms, 224 k-points): 24 s on 16 vCPUs (Intel Xeon).", "r²SCAN single point with band energies (15 atoms, 60 k-points, bands at 193 k-points): 26 s on 16 vCPUs (Intel Xeon).", "r²SCAN single point with band energies (15 atoms, 60 k-points, bands at 22 k-points): 29 s on 4 vCPUs (Intel Xeon).", "r²SCAN+SOC single point with band energies (15 atoms, 60 k-points, with a search for the band edges over many further k-points): 60 s on 16 vCPUs (Intel Xeon).", "Together these used 33 vCPU-minutes."]}}